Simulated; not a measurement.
{"formula": "CaMgSi", "space_group": "Pnma", "property": "point defect", "of": {"defect": "Tb on Ca's site"}, "method": {"name": "r²SCAN supercell at one k-point, searched from several starting structures in PBEsol, corrected for its size, and set against HSE06's band edges, with the 4f electrons of Tb held in the core, as many as Tb³⁺ has", "program": "VASP 6.6.1, with our DFT code for the band edges and the permittivity, and pydefect 0.10.1 for the correction", "known_error": "This sort of defect wasn't checked systematically, but donors' levels deeper than 0.1 eV were 0.4 eV from measured ones on average, and anion vacancies' 0.6 eV; any level at which the 4f shell of Tb gains or loses an electron is missing, and so is any charge that needs one; formation energies were 0.5 eV off for Schottky and Frenkel pairs, nearly all in halides, and a like calculation of neutral oxygen vacancies was 0.8 eV off."}, "notes": ["Charges from +1 to −1 were calculated, in a supercell of 48 atoms whose images lie 11.1 Å apart. There, at one mean-value k-point, away from Γ, VASP relaxed eight defect structures with PBEsol, and then, with r²SCAN, the best at each charge that the defect held. A relaxation stops, often at its first step in the second functional, once it is predicted to gain under 4 meV more in the first or 8 meV in the second, and that gain is counted. One that runs out of steps may have up to 50 meV left. The size correction (after Kumagai and Oba) uses a static permittivity of 24 to 28 by axis, from our DFT code's perturbation theory with r²SCAN. That functional gives this crystal a direct gap of only 0.18 eV, so the permittivity is a rough one, from a coarse k-mesh that avoids the points of high symmetry.", "Only the nearest neighbours are listed, so longer bonds may be left out."], "caution": "Some of these results are doubtful; see the notes after them.", "values": {"host_band_gap_eV": 0.29, "stable_charges": [1, 0], "transition_levels": [{"charges": "+1/0", "above_valence_band_eV": 0.28, "below_conduction_band_eV": 0.01, "kind": "shallow donor"}], "formation_energy_with_fermi_level_at_valence_band_top_eV": {"+1": 0.21, "0": 0.49}, "formation_energy_with_fermi_level_in_mid_gap_eV": 0.36, "growth_for_these_energies": {"favours_the_defect": "most", "chemical_potentials_from_elements_at_0_K_eV": {"Tb": -0.87, "Ca": -0.39}, "in_equilibrium_with": ["elemental Mg", "solid Tb₂MgSi₂ from the Materials Project"]}}, "structure": {"cell": {"a": 7.473, "b": 4.426, "c": 8.272}, "sites": [["Ca", "4c", 0.0189, 0.25, 0.1811], ["Mg", "4c", 0.1435, 0.25, 0.5639], ["Si", "4c", 0.271, 0.25, 0.8861]], "relaxed_in": "r²SCAN", "starting_structure": "a measured one from the Crystallography Open Database"}, "ground_state": {"method": "r²SCAN", "program": "our DFT code", "energy_above_hull_meV_per_atom": 0, "magnetic_order": "none"}, "notes_on_the_results": {"notes": ["Aligned by the mean electrostatic potential, HSE06's valence-band top lies 0.13 eV below r²SCAN's, and its conduction-band bottom 0.01 eV above r²SCAN's, whose gap is 0.16 eV with the supercell's settings. Unless it is said below, a deep level stays put while those edges move, so its depth changes by that edge's shift.", "The level (+1/0) is shallow: no deeper state of its electron was found by a search that began in PBEsol, and a hydrogen-like model with a calculated band mass of 0.61 free-electron masses binds it by roughly 0.012 eV.", "At a charge of +1, it has 5 Si at 2.97 to 3.14 Å, 6 Mg at 3.31 to 3.51 Å and 2 Ca at 3.73 to 3.76 Å, where Ca had 5 Si at 3.08 to 3.20 Å, 6 Mg at 3.29 to 3.49 Å and 2 Ca at 3.74 Å.", "The 4f electrons of Tb are held in the core, so any band edge, level or trapping that they would bring is left out. At a charge of −1 the extra electrons spread widely from each of the search's usual starting structures that settled in PBEsol, whose conduction band lies too low. So four distorted starting structures were relaxed again at a k-point where that band lies 0.28 eV higher. None gave a settled structure with those electrons localised in the gap. A DX centre isn't ruled out.", "The remaining notes are on the crystal's structure and ground state.", "Learned potentials relaxed some other structures of this formula and put them higher, and DFT didn't calculate them, so one may still be lower.", "In r²SCAN, a gap as narrow as this crystal's is often half the real one, or less."]}, "run_times": {"this_property": ["Our DFT code, r²SCAN single point (12 atoms, 45 k-points): 5 s on 4 vCPUs (AMD EPYC).", "Our DFT code, HSE06 single point with band energies, 3 runs (12 atoms, 54 k-points): from 68 s (bands at 2 k-points) to 87 s (bands at 4 k-points) on 16 vCPUs (AMD EPYC), summing to 3.8 min.", "Our DFT code, r²SCAN single point with band energies (12 atoms, 72 k-points, bands at 4 k-points): 8 s on 4 vCPUs (AMD EPYC).", "Our DFT code, r²SCAN DFPT permittivity and Born charges with their ground state (12 atoms, 45 k-points): 84 s on 16 vCPUs (AMD EPYC).", "Our DFT code, r²SCAN DFPT Γ-point phonons with their ground state (12 atoms, 45 k-points): 5.2 min on 16 vCPUs (AMD EPYC).", "pydefect, finite-size charge corrections, 7 runs: 2 s each on 4 vCPUs, summing to 14 s.", "Its runs, timed or not, include those on the perfect crystal, and any on an element, but not those behind its hull of competing phases."]}}